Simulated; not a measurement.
{"formula": "Zr2SnC", "space_group": "P6_3/mmc", "property": "phonon-limited electrical resistivity", "method": {"name": "Harmonic phonons and their coupling to the electrons by linear response in PBEsol, with spin–orbit coupling, and then the Boltzmann equation, whose result our own script scales to the converged plasma energy", "program": "dft", "known_error": "In our tests on 16 heavy metals it gave 0.6 to 1.3 times the measured resistivities, and typically 0.85 times."}, "notes": ["The mesh of phonons stands for a supercell 13 Å wide. The electrons' smearing of 0.4 eV, with which the phonons were calculated, can hide a weak charge-density wave. For the sums over the Fermi surface, the phonons and their coupling were interpolated onto a much denser mesh.", "The resistivity that is given without an axis is the inverse of the conductivity's mean over directions, the mean free path is a mean too, and the plasma energy a root mean square.", "In our tests on 19 superconductors, which were without spin–orbit coupling, λ in PBEsol missed the value inferred from experiment by a factor of 1.4 on average.", "It's in PBEsol since we don't run r²SCAN's linear response with spin–orbit coupling."], "caution": "Some of these results are doubtful; see the notes after them.", "structure": {"cell": {"a": 3.375, "c": 14.659}, "sites": [["Zr", "4f", "1/3", "2/3", 0.5851], ["Sn", "2c", "1/3", "2/3", 0.25], ["C", "2a", 0, 0, 0]], "relaxed_in": "r²SCAN", "starting_structure": "a calculated one from the Materials Project"}, "values": {"resistivity_300K_microohm_cm": 18, "resistivity_by_axis_300K_microohm_cm": {"a": 15, "c": 29}, "resistivity_rise_300K_percent_per_K": 0.39, "resistivity_77K_microohm_cm": 2.5, "resistivity_of_8nm_wire_along_best_of_three_axes_300K_microohm_cm": 28, "current_weighted_mean_free_path_300K_nm": 9.2, "drude_lifetime_300K_fs": 13, "electronic_thermal_conductivity_by_wiedemann_franz_300K_W_per_m_K": 41, "plasma_energy_eV": 4.7, "plasma_energy_by_axis_eV": {"a": 5.1, "c": 3.6}, "root_mean_square_fermi_speed_1e6_m_per_s": 0.55, "states_of_both_spins_at_fermi_level_per_eV_per_atom": 0.47, "electron_phonon_coupling_lambda": 0.45, "transport_electron_phonon_coupling": 0.42, "phonon_energy_below_which_half_of_the_transport_coupling_lies_meV": 21, "phonon_energy_below_which_half_of_the_resistivity_at_77K_lies_meV": 13}, "ground_state": {"method": "r²SCAN", "program": "dft", "energy_above_hull_meV_per_atom": 0, "magnetic_order": "none"}, "notes_on_the_results": {"notes": ["The values aren't for the structure given, but for the one to which it relaxes again in PBEsol without spin–orbit coupling, where its volume is 2.7% smaller.", "The density of states is averaged over much less than 0.1 eV, and a mean over that range differs from it.", "In μΩ cm, the resistivity is 1207 times the transport coupling, λ_tr, over the square of the plasma energy in eV, times 0.90 for how fully 300 K excites the phonons, and times 0.85 for the rest: the current favours the states that scatter least, and the bands change within kT of the Fermi level. The rise with temperature and the value at 77 K are by Ziman's formula, which at 77 K lay 10 to 80% above the full Boltzmann equation in our tests.", "The wire is a square one along a, the best of three directions at right angles, whose walls scatter every electron diffusely. Wires in other directions may differ: in our two tests on cubic metals, they gave up to 7% more in NiAl, and about twice as much in ReO₃.", "The mean free path isn't scaled to the converged plasma energy, and its convergence with the mesh for the Fermi surface wasn't checked. With an eighth of the points on the mesh for the Fermi surface, the resistivity comes out within 1%, and the wire's differs by 1%. The density of states on the mesh for the Fermi surface is 6% above the converged one, so λ is probably about as much too high. The figure that is given for the states at the Fermi level is the converged one, and not the mesh's. There were 2 runs, in which the phonons' mesh, the k-points and the Fermi surface's mesh stood for supercells of the following widths. At 13, 27 and 80 Å, the Fermi surface wasn't well resolved, and λ was 0.46. The run at 13, 27 and 107 Å gave this result. The phonons' own mesh wasn't refined. At q = (0, 0, 0.5) and q = (0.5, 0, 0.5) in the reciprocal axes of the cell that is given, where a distortion would double the primitive cell, the phonons are merely interpolated, so an instability there could be missed."]}, "run_times": {"this_property": ["PBEsol single point, 2 runs (8 atoms): 4 s (98 k-points) and 8 s (900 k-points) on 4 vCPUs (Intel Xeon).", "PBEsol relaxation, 2 runs (8 atoms): 11 s (363 k-points, 6 steps) and 15 s (900 k-points, 4 steps) on 4 vCPUs (Intel Xeon).", "PBEsol+SOC DFPT electron–phonon coupling with its ground state, Boltzmann resistivity and Eliashberg equations, 2 runs (8 atoms, 128 k-points, 16-point q-mesh): 51 min (3,456-point fine k- and q-mesh) and 51 min (8,192-point fine k- and q-mesh) on 60 vCPUs (Intel Xeon).", "Together these used 102 vCPU-hours."]}}